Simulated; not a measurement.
{"formula": "Fe3Rh4Zn", "space_group": "R-3m", "property": "surface energy and work function", "of": {"face": "(0 0 0 1)", "termination": "half a plane of Zn, with Rh at 0.91 Å beneath it as cut"}, "method": {"name": "r²SCAN on a slab", "program": "dft", "known_error": "In our r²SCAN tests on four faces of Fe and Ni, work functions were 0.25 to 1.0 eV too low, and Fe's mean surface energy matched measurement; other magnets' are untested."}, "notes": ["The slab was started in the crystal's magnetic order, and no other was tried at the face.", "The surface stress is rough: in our test on one face of a metal, it went from 0.8 to 1.9 N/m with the mesh and the thickness.", "The moments are sizes, for each element's outermost atoms, however deep those lie. Each is within a sphere whose radius is about 0.4 of its atom's shortest bond, so a change in that bond at the face changes the value by that alone.", "The cut leaves half of one plane on each side, and a face that ends in a whole plane can have very different values.", "The cut breaks 25.8 Rh–Zn (2.60 to 2.64 Å), 19.4 Fe–Zn (2.97 Å), 19.4 Rh–Rh (3.04 Å) and 12.9 Fe–Rh (2.59 Å) bonds per nm², for the two new faces together.", "The slab is bare and stoichiometric. A learned potential (PET-OMat) chose its cut and starting positions, from which r²SCAN relaxed it. A reconstruction may have been missed, and no other thickness was tried.", "The remaining notes are on the crystal's structure and ground state.", "r²SCAN can give a metal moments that are too large, or that the real one lacks, and can choose the wrong order."], "caution": "The crystal's structure or ground state is in some doubt; see the notes after the results.", "values": {"surface_energy_J_per_m2": 2.36, "work_function_eV": 4.45, "tensile_surface_stress_averaged_over_directions_N_per_m": 1.6, "outer_atoms_move_out_from_slab_middle_A": {"Zn": -0.14}, "moment_within_spheres_of_topmost_atoms_μB": {"Rh": 0.92, "Fe": 3.39}, "their_moment_within_spheres_in_the_crystal_μB": {"Rh": 0.88, "Fe": 3.45}}, "structure": {"cell": {"a": 4.229, "c": 20.74}, "sites": [["Fe", "3a", 0, 0, 0], ["Fe", "6c", 0, 0, 0.2481], ["Rh", "6c", 0, 0, 0.123], ["Rh", "6c", 0, 0, 0.3729], ["Zn", "3b", 0, 0, 0.5]], "relaxed_in": "r²SCAN", "starting_structure": "a guess, made by putting other elements into another crystal's structure, and relaxing or resizing it with learned potentials", "slab": {"atoms": 32, "thickness_A": 13.8, "surface_cell": {"a": 4.23, "b": 7.32, "gamma": 90.0}}}, "ground_state": {"method": "r²SCAN", "program": "dft", "energy_above_hull_meV_per_atom": 0, "magnetic_order": "ferromagnetic"}, "notes_on_the_results": {"notes": ["Another cut of this face gives 2.32 J/m², as the mean of its two sides.", "The remaining notes are on the crystal's structure and ground state.", "The ground state leaves out spin–orbit coupling, which is strong on Rh, and can change or remove the moments, and with them the order and any gap."]}, "run_times": {"this_property": ["The learned potential PET-OMat, first guess at the structure, which DFT may not use (8 atoms): 12 s on 4 vCPUs (AMD EPYC).", "The learned potential PET-OMat, screening and relaxations of candidate slabs, 3 runs (at most 96 atoms): from 30 s (1 face) to 2.3 min (15 faces) on 16 vCPUs, summing to 3.4 min.", "r²SCAN relaxation in a fixed cell, 5 runs (spin-polarised, cell with vacuum): from 26 s (16 atoms, 81 k-points, 5 steps) to 3.2 min (48 atoms, 25 k-points, 4 steps) on 16 vCPUs, summing to 7.9 min.", "r²SCAN single point, 10 runs (spin-polarised): from 66 s (8 atoms, 1,872 k-points) to 3.6 min (48 atoms, 56 k-points, cell with vacuum) on 16 vCPUs, summing to 19 min.", "Together these used 8.0 vCPU-hours.", "These runs were for 5 cuts of its faces together."]}}